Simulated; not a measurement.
{"formula": "Ho2Be2SiO7", "space_group": "P-42_1m", "property": "electric field gradients and quadrupole couplings", "method": {"name": "r²SCAN", "program": "our DFT code", "known_error": "In our tests on 74 crystals, 83 quadrupole couplings of various elements lay typically 10% from the measured ones, and within 25% four times in five, though small ones can be far off."}, "notes": ["The gradients are for atoms at rest. Vzz is the tensor's principal value of largest size. A coupling is the size of eQVzz/h, for the isotope's tabulated quadrupole moment Q (Stone, IAEA, INDC(NDS)-0833, 2021). A site's number counts its element's sites in the structure's order.", "Any hyperfine field from the 4f moments of Ho is left out.", "The remaining notes are on the crystal's structure and ground state.", "Ho is calculated as trivalent, with its 4f electrons held in the core, so their moment and levels are left out. Its PAW file is pslibrary's, regenerated with an added f projector that was set by agreement with VASP.", "The gap in r²SCAN is usually too narrow, but the 4f levels that are left out, above all Pr's and Tb's, can really lie inside a wide gap, and make the real one narrower still."], "values": {"sites": {"Ho": {"Vzz_1e21_V_per_m2": null}, "Be": {"Vzz_1e21_V_per_m2": -0.43, "asymmetry": 0.63, "isotope": "9Be", "quadrupole_coupling_size_MHz": 0.555, "highest_NQR_line_MHz": 0.296}, "Si": {"Vzz_1e21_V_per_m2": 0.059, "asymmetry": 0.0}, "O1": {"Vzz_1e21_V_per_m2": 0.5, "asymmetry": 0.57, "Vzz_axis": "along c", "isotope": "17O", "quadrupole_coupling_size_MHz": 0.308, "highest_NQR_line_MHz": 0.087}, "O2": {"Vzz_1e21_V_per_m2": 1.25, "asymmetry": 0.4, "Vzz_axis": "at 34° to its shortest bond (to Be)", "isotope": "17O", "quadrupole_coupling_size_MHz": 0.776, "highest_NQR_line_MHz": 0.226}, "O3": {"Vzz_1e21_V_per_m2": 3.93, "asymmetry": 0.34, "Vzz_axis": "towards a neighbouring Si", "isotope": "17O", "quadrupole_coupling_size_MHz": 2.43, "highest_NQR_line_MHz": 0.715}}}, "structure": {"cell": {"a": 7.25, "c": 4.73}, "sites": [["Ho", "4e", 0.1586, 0.6586, 0.4923], ["Be", "4e", 0.3628, 0.8628, 0.0415], ["Si", "2a", 0, 0, 0], ["O", "2c", 0, 0.5, 0.8172], ["O", "4e", 0.3585, 0.8585, 0.7079], ["O", "8f", 0.0818, 0.1623, 0.7984]], "relaxed_in": "r²SCAN", "starting_structure": "a measured one from the Crystallography Open Database"}, "ground_state": {"method": "r²SCAN", "program": "our DFT code", "energy_above_hull_meV_per_atom": 0, "magnetic_order_without_4f_moments": "none"}, "notes_on_the_results": {"notes": ["In 10²¹ V/m², Vzz comes out as −26.8 (asymmetry 0.13) at Ho. That isn't given as a value, since the 4f electrons are frozen as a round shell, which leaves out their own gradient.", "By Löwdin's projections, O1's p orbital along the axis of Vzz holds 1.67 electrons, and the two across it 1.68 each on average; O2's p orbital along the axis of Vzz holds 1.66 electrons, and the two across it 1.69 each on average; O3's p orbital along the axis of Vzz holds 1.62 electrons, and the two across it 1.74 each on average. These counts move charge from anions to cations, so they compare only between sites with like neighbours, and to about 0.03 electron. In our tests an imbalance of under 0.2 electron followed the gradient poorly."]}, "run_times": {"this_property": ["Our DFT code, r²SCAN single point with electric field gradients (24 atoms, 144 k-points): 20 s on 4 vCPUs (AMD EPYC).", "Our DFT code, r²SCAN single point (24 atoms, 144 k-points): 35 s on 4 vCPUs (AMD EPYC).", "Together these used 3.7 vCPU-minutes."]}}